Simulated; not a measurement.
{"formula": "ZrRuGe2", "space_group": "Pbam", "property": "electric field gradients and quadrupole couplings", "method": {"name": "r²SCAN", "program": "dft", "known_error": "In our tests on 74 crystals, 83 quadrupole couplings of various elements lay typically 10% from the measured ones, and within 25% four times in five, though small ones can be far off."}, "notes": ["The gradients are for atoms at rest. Vzz is the tensor's principal value of largest size. A coupling is the size of eQVzz/h, for the isotope's tabulated quadrupole moment Q (Stone, IAEA, INDC(NDS)-0833, 2021). A site's number counts its element's sites in the structure's order."], "caution": "Some of these results are doubtful; see the notes after them.", "values": {"sites": {"Zr1": {"Vzz_1e21_V_per_m2": 1.53, "asymmetry": 0.35, "isotope": "91Zr", "quadrupole_coupling_size_MHz": 6.53, "highest_NQR_line_MHz": 1.91}, "Zr2": {"Vzz_1e21_V_per_m2": -2.93, "asymmetry": 0.89, "isotope": "91Zr", "quadrupole_coupling_size_MHz": 12.5, "highest_NQR_line_MHz": 3.36}, "Ru1": {"Vzz_1e21_V_per_m2": -2.36, "asymmetry": 0.94, "isotope": "101Ru", "quadrupole_coupling_size_MHz": 26.3, "highest_NQR_line_MHz": 7.01}, "Ru2": {"Vzz_1e21_V_per_m2": -3.07, "asymmetry": 0.12, "isotope": "101Ru", "quadrupole_coupling_size_MHz": 34.2, "highest_NQR_line_MHz": 10.2}, "Ge1": {"Vzz_1e21_V_per_m2": 8.7, "asymmetry": 0.58, "Vzz_axis": "towards a neighbouring Ge", "isotope": "73Ge", "quadrupole_coupling_size_MHz": 41.2, "highest_NQR_line_MHz": 6.68}, "Ge2": {"Vzz_1e21_V_per_m2": 7.86, "asymmetry": 0.54, "Vzz_axis": "at 62° to its shortest bond (to Ru)", "isotope": "73Ge", "quadrupole_coupling_size_MHz": 37.3, "highest_NQR_line_MHz": 6.06}, "Ge3": {"Vzz_1e21_V_per_m2": -13.5, "asymmetry": 0.75, "Vzz_axis": "along c", "isotope": "73Ge", "quadrupole_coupling_size_MHz": 63.8, "highest_NQR_line_MHz": 10.1}, "Ge4": {"Vzz_1e21_V_per_m2": -10.8, "asymmetry": 0.63, "Vzz_axis": "along c", "isotope": "73Ge", "quadrupole_coupling_size_MHz": 51.0, "highest_NQR_line_MHz": 8.22}, "Ge5": {"Vzz_1e21_V_per_m2": 7.07, "asymmetry": 0.54, "Vzz_axis": "at 89° to its shortest bond (to Ge)", "isotope": "73Ge", "quadrupole_coupling_size_MHz": 33.5, "highest_NQR_line_MHz": 5.45}}}, "structure": {"cell": {"a": 9.319, "b": 10.483, "c": 8.047}, "sites": [["Zr", "4g", 0.1632, 0.1796, 0], ["Zr", "8i", 0.1757, 0.4494, 0.2411], ["Ru", "4e", 0, 0, 0.2473], ["Ru", "8i", 0.0916, 0.741, 0.2528], ["Ge", "4g", 0.0399, 0.6148, 0], ["Ge", "4g", 0.1304, 0.8963, 0], ["Ge", "4h", 0.0379, 0.6137, 0.5], ["Ge", "4h", 0.1307, 0.9005, 0.5], ["Ge", "8i", 0.1582, 0.1805, 0.3472]], "relaxed_in": "r²SCAN", "starting_structure": "a calculated one from the Materials Cloud three-dimensional crystals database, as copied in the data set Massive Atomic Diversity"}, "ground_state": {"method": "r²SCAN", "program": "dft", "energy_above_hull_meV_per_atom": 0, "magnetic_order": "none"}, "notes_on_the_results": {"notes": ["By Löwdin's projections, Ge1's p orbital along the axis of Vzz holds 0.87 electrons, and the two across it 1.08 each on average; Ge3's p orbital along the axis of Vzz holds 1.07 electrons, and the two across it 0.85 each on average; Ge4's p orbital along the axis of Vzz holds 1.02 electrons, and the two across it 0.84 each on average. These counts move charge from anions to cations, so they compare only between sites with like neighbours, and to about 0.03 electron. In our tests such counts followed large changes of a gradient, but not always those of about 10%.", "At Zr1, Zr2, Ru1 and Ru2, a coarser mesh of k-points may change the gradient by up to a quarter, or by 0.04 × 10²¹ V/m² where it is small.", "Where the asymmetry is near 1, Vzz's sign and axis say little."]}, "run_times": {"this_property": ["r²SCAN single point with electric field gradients, 2 runs (48 atoms): 46 s (72 k-points) and 49 s (144 k-points) on 16 vCPUs (AMD EPYC).", "r²SCAN single point (48 atoms, 120 k-points): 1.8 min on 16 vCPUs (AMD EPYC).", "Together these used 54 vCPU-minutes."]}}